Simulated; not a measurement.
{"formula": "Y3ScC2S2", "space_group": "P3m1", "property": "electric field gradients and quadrupole couplings", "method": {"name": "r²SCAN", "program": "dft", "known_error": "In our tests on 74 crystals, 83 quadrupole couplings of various elements lay typically 10% from the measured ones, and within 25% four times in five, though small ones can be far off."}, "notes": ["The gradients are for atoms at rest. Vzz is the tensor's principal value of largest size. A coupling is the size of eQVzz/h, for the isotope's tabulated quadrupole moment Q (Stone, IAEA, INDC(NDS)-0833, 2021). A site's number counts its element's sites in the structure's order."], "caution": "The crystal's structure or ground state is in some doubt; see the notes after the results.", "values": {"sites": {"Y1": {"Vzz_1e21_V_per_m2": 0.47, "asymmetry": 0.0}, "Y2": {"Vzz_1e21_V_per_m2": -0.22, "asymmetry": 0.0}, "Y3": {"Vzz_1e21_V_per_m2": -0.042, "asymmetry": 0.0}, "Sc": {"Vzz_1e21_V_per_m2": 0.3, "asymmetry": 0.0, "Vzz_axis": "along c", "isotope": "45Sc", "quadrupole_coupling_size_MHz": 1.59, "highest_NQR_line_MHz": 0.34}, "C1": {"Vzz_1e21_V_per_m2": 0.47, "asymmetry": 0.0}, "C2": {"Vzz_1e21_V_per_m2": 0.24, "asymmetry": 0.0}, "S1": {"Vzz_1e21_V_per_m2": 1.22, "asymmetry": 0.0, "isotope": "33S", "quadrupole_coupling_size_MHz": 2.05, "highest_NQR_line_MHz": 1.02}, "S2": {"Vzz_1e21_V_per_m2": 2.03, "asymmetry": 0.0, "isotope": "33S", "quadrupole_coupling_size_MHz": 3.4, "highest_NQR_line_MHz": 1.7}}}, "structure": {"cell": {"a": 3.648, "c": 12.659}, "sites": [["Y", "1a", 0, 0, 0], ["Y", "1a", 0, 0, 0.2998], ["Y", "1b", "1/3", "2/3", 0.5133], ["Sc", "1b", "1/3", "2/3", 0.7992], ["C", "1c", "2/3", "1/3", 0.4068], ["C", "1c", "2/3", "1/3", 0.8945], ["S", "1a", 0, 0, 0.6643], ["S", "1b", "1/3", "2/3", 0.1502]], "relaxed_in": "r²SCAN", "starting_structure": "a calculated one from the Open Quantum Materials Database"}, "ground_state": {"method": "r²SCAN", "program": "dft", "energy_above_hull_meV_per_atom": 49, "magnetic_order": "none"}, "notes_on_the_results": {"notes": ["The remaining notes are on the crystal's structure and ground state.", "In r²SCAN, a gap as narrow as this crystal's is often half the real one, or less."]}, "run_times": {"this_property": ["r²SCAN single point with electric field gradients (8 atoms, 300 k-points): 9 s on 4 vCPUs (AMD EPYC)."]}}